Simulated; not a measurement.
{"formula": "SbSI", "space_group": "Pnma", "property": "phonon spectrum", "method": {"name": "harmonic phonons by finite displacements in r²SCAN+rVV10", "program": "The DFT code for the forces and phonopy 4.13 for the interpolation, with our own scripts for the force constants and sums", "known_error": "In our tests of r²SCAN on insulators without moments, the highest optical frequency at Γ, without any longitudinal shift, was typically 1.3% from the measured one (91 crystals) and the entropy at 298 K 1.2% (62), with nine in ten within about 6 and 4%, but one soft polar mode was 30% too low."}, "notes": ["The force constants are from frozen waves at 8 distinct wavevectors, on a superlattice that is at least 8 Å across.", "The LO–TO splitting is from Born charges and ε∞ found by perturbation theory with r²SCAN.", "The optical frequencies at Γ are without the shift of the longitudinal modes.", "The sums over the modes are given whether or not the crystal survives to each temperature, and leave out anharmonicity and thermal expansion.", "An instability between the calculated wavevectors could be missed, as could a weak one to a uniform strain.", "The Debye temperature is that of a Debye spectrum with the same mean frequency, and can lie far from the usual one, which rests on the sound waves.", "The dispersion's lines are in the reciprocal axes of the conventional cell, and run from Γ up to the wave that doubles the primitive cell. A point with * is interpolated, which is least sure for the lowest branches, and can make a real mode imaginary. At ζ = 0 the longitudinal modes have their shift for that direction. On a superlattice under 10 Å across, a low mode with * can be off by half or more, as one was in our test of HfVGe. Here the interpolation may well make the lowest modes too soft.", "Wavevectors q are in the reciprocal axes of the conventional cell.", "The values leave out spin–orbit coupling.", "The remaining notes are on the crystal's structure and ground state.", "The gap in r²SCAN+rVV10 is typically 20 to 30% too narrow, by our tests.", "With spin–orbit coupling a gap in r²SCAN+rVV10 is usually too narrow, so it needn't be nearer the real one than the gap without."], "caution": "Some of these results are doubtful; see the notes after them.", "structure": {"cell": {"a": 8.632, "b": 4.086, "c": 10.234}, "sites": [["Sb", "4c", 0.1174, 0.25, 0.1239], ["S", "4c", 0.3459, 0.25, 0.4549], ["I", "4c", 0.0092, 0.25, 0.6731]], "relaxed_in": "r²SCAN+rVV10", "starting_structure": "a measured one from the Crystallography Open Database"}, "values": {"has_imaginary_modes": false, "highest_frequency_cm-1": 331, "optical_frequencies_at_gamma_cm-1": [26, 29, 31, 38, 39, 47, 50, 53, 54, 62, 69, 72, 76, 78, 80, 110, 114, 117, 121, 140, 151, 175, 176, 220, 222, 236, 242, 243, 250, 317, 322, 324, 325], "highest_longitudinal_frequency_at_gamma_cm-1": 331, "frequencies_at_zone_boundary_cm-1": {"q = (0, 0, 1/2)": [20, 20, 21, 21, 36, 36, 42, 42, 54, 54, 58, 58, 63, 63, 73, 73, 73, 73, 109, 109, 130, 130, 145, 145, 176, 176, 221, 221, 238, 238, 254, 254, 323, 323, 326, 326], "q = (1/2, 0, 0)": [20, 20, 20, 20, 41, 41, 41, 41, 46, 46, 46, 46, 67, 67, 75, 75, 78, 78, 112, 112, 121, 121, 145, 145, 176, 176, 221, 221, 239, 239, 247, 247, 320, 320, 328, 328], "q = (1/2, 0, 1/2)": [21, 21, 27, 27, 41, 41, 46, 46, 47, 47, 55, 55, 64, 64, 69, 69, 73, 73, 113, 113, 123, 123, 145, 145, 176, 176, 221, 221, 238, 238, 249, 249, 324, 324, 324, 324], "q = (0, 1/2, 0)": [44, 44, 50, 50, 54, 54, 58, 58, 67, 67, 72, 72, 76, 76, 77, 77, 94, 94, 101, 101, 130, 130, 135, 135, 204, 204, 210, 210, 219, 219, 223, 223, 318, 318, 321, 321], "q = (0, 1/2, 1/2)": [47, 47, 51, 51, 56, 56, 58, 58, 72, 72, 75, 75, 76, 76, 77, 77, 90, 90, 99, 99, 127, 127, 136, 136, 208, 208, 210, 210, 221, 221, 221, 221, 319, 319, 321, 321], "q = (1/2, 1/2, 0)": [47, 47, 47, 47, 55, 55, 55, 55, 70, 70, 70, 70, 77, 77, 77, 77, 98, 98, 98, 98, 133, 133, 133, 133, 207, 207, 207, 207, 221, 221, 221, 221, 319, 319, 319, 319], "q = (1/2, 1/2, 1/2)": [49, 49, 49, 49, 56, 56, 56, 56, 73, 73, 73, 73, 77, 77, 77, 77, 95, 95, 95, 95, 133, 133, 133, 133, 208, 208, 208, 208, 221, 221, 221, 221, 319, 319, 319, 319]}, "dispersion_cm-1": {"(ζ, 0, 0)": {"ζ = 0": [0, 0, 0, 26, 30, 31, 38, 39, 47, 51, 53, 54, 63, 69, 72, 76, 80, 82, 110, 114, 121, 121, 140, 151, 175, 176, 220, 222, 236, 242, 243, 251, 317, 322, 325, 331], "ζ = 1/4*": [10, 12, 23, 24, 28, 34, 40, 41, 45, 48, 51, 54, 63, 71, 71, 76, 79, 79, 110, 113, 121, 121, 141, 149, 175, 176, 220, 221, 237, 241, 244, 250, 318, 322, 326, 330], "ζ = 1/2": [20, 20, 20, 20, 41, 41, 41, 41, 46, 46, 46, 46, 67, 67, 75, 75, 78, 78, 112, 112, 121, 121, 145, 145, 176, 176, 221, 221, 239, 239, 247, 247, 320, 320, 328, 328]}, "(0, ζ, 0)": {"ζ = 0": [0, 0, 0, 26, 29, 38, 39, 47, 51, 53, 54, 63, 69, 72, 76, 78, 80, 110, 113, 114, 117, 121, 140, 151, 176, 220, 222, 236, 242, 243, 248, 250, 317, 322, 324, 325], "ζ = 1/4*": [14, 31, 40, 44, 46, 55, 62, 63, 66, 67, 74, 77, 79, 82, 82, 90, 101, 103, 110, 115, 118, 120, 123, 124, 203, 211, 212, 227, 228, 234, 234, 237, 317, 319, 321, 324], "ζ = 1/2": [44, 44, 50, 50, 54, 54, 58, 58, 67, 67, 72, 72, 76, 76, 77, 77, 94, 94, 101, 101, 130, 130, 135, 135, 204, 204, 210, 210, 219, 219, 223, 223, 318, 318, 321, 321]}, "(0, 0, ζ)": {"ζ = 0": [0, 0, 0, 26, 29, 31, 38, 39, 47, 51, 53, 59, 64, 69, 72, 76, 78, 80, 110, 117, 121, 132, 140, 151, 175, 176, 220, 222, 236, 243, 250, 255, 322, 324, 325, 327], "ζ = 1/4*": [9, 14, 19, 24, 34, 34, 38, 39, 47, 53, 56, 62, 62, 66, 71, 74, 77, 78, 109, 113, 126, 132, 141, 149, 175, 176, 220, 221, 237, 241, 252, 255, 322, 324, 325, 327], "ζ = 1/2": [20, 20, 21, 21, 36, 36, 42, 42, 54, 54, 58, 58, 63, 63, 73, 73, 73, 73, 109, 109, 130, 130, 145, 145, 176, 176, 221, 221, 238, 238, 254, 254, 323, 323, 326, 326]}}, "density_of_states": {"bin_width_cm-1": 20, "percent_of_modes": [1, 5, 16, 18, 9, 8, 9, 1, 0, 1, 9, 9, 2, 0, 0, 5, 6]}, "mean_frequency_cm-1": 136, "mean_frequency_by_element_cm-1": {"Sb": 100, "S": 233, "I": 74}, "debye_temperature_of_the_mean_frequency_K": 261, "widest_gap_cm-1": 62, "branch_groups": [{"branches": 24, "range_cm-1": [0, 151], "kinetic_energy_percent": {"I": 50, "Sb": 44}}, {"branches": 8, "range_cm-1": [175, 255], "kinetic_energy_percent": {"S": 89}}, {"branches": 4, "range_cm-1": [317, 331], "kinetic_energy_percent": {"S": 86, "Sb": 14}}], "zero_point_energy_meV_per_atom": 25.3, "vibrational_free_energy_meV_per_atom": {"50 K": 24, "100 K": 16, "200 K": -11, "298 K": -50, "600 K": -211, "1000 K": -486}, "vibrational_entropy_J_per_K_mol_atoms": {"50 K": 8.6, "100 K": 18.8, "200 K": 33.0, "298 K": 42.3, "600 K": 59.3, "1000 K": 71.9}, "isochoric_heat_capacity_J_per_K_mol_atoms": {"50 K": 11.6, "100 K": 18.0, "200 K": 22.5, "298 K": 23.7, "600 K": 24.6, "1000 K": 24.8}, "isochoric_specific_heat_at_298_K_J_per_g_K": 0.254, "mean_on_site_force_constant_N_per_m": {"Sb": 106, "S": 113, "I": 47}, "rms_displacement_along_one_axis_at_298_K_Å": null, "rms_displacement_along_one_axis_at_0_K_Å": null, "rms_displacement_by_axis_at_298_K_Å": null}, "measured": ["Measured on SbSI (phase not stated): heat capacity 81.3 J/(mol K), or 27.1 J/(K·mol of atoms) (300 K).", "Measured on SbSI (phase not stated): heat capacity 81.3 J/(mol K) (300 K)."], "ground_state": {"method": "r²SCAN+rVV10", "program": "dft", "energy_above_hull_meV_per_atom": 0, "magnetic_order": "none"}, "notes_on_the_results": {"notes": ["No mode is imaginary at the wavevectors that were calculated. Between them the interpolation dips to 16i cm⁻¹ in a few modes, which is probably its own error. Calculated directly at q = (0, 1/6, 0), where it gave 15i, the lowest mode is 20 cm⁻¹.", "The zone's boundary is listed only where a wave doubles the cell. The softest mode there has 52% of its kinetic energy on I and 39% on Sb, and moves the atoms mostly along a. I moves furthest.", "The displacements are unsettled and may be far off, and the sums at 50 to 200 K are less sure than the rest, since they rest on the longest waves, which the interpolation makes too soft.", "The remaining notes are on the crystal's structure and ground state.", "Only estimates put some other structures of this formula higher, so one may still be lower. They rest on stored DFT results in the DFT code's r²SCAN, shifted by a fit to the scale of the DFT code's r²SCAN+rVV10. Only the shift depends on structures that a learned potential relaxed."]}, "run_times": {"this_property": ["r²SCAN+rVV10 single point, 2 runs (12 atoms): 20 s (64 k-points) and 21 s (72 k-points) on 4 vCPUs (AMD EPYC).", "r²SCAN+rVV10 single point, 55 runs: from 11 s (12 atoms, 64 k-points) to 1.7 min (72 atoms, 12 k-points) on 16 vCPUs, summing to 26 min.", "r²SCAN DFPT permittivity and Born charges with their ground state (12 atoms, 40 k-points, further k-points of its own for the field's response): 70 s on 16 vCPUs (AMD EPYC).", "phonopy, phonon spectrum and thermal properties from given force constants (12 atoms): 2 s on 4 vCPUs (AMD EPYC).", "phonopy, phonon density of states from given force constants (12 atoms): 2 s on 4 vCPUs (AMD EPYC).", "phonopy, phonon dispersion from given force constants (12 atoms): 2 s on 4 vCPUs (AMD EPYC).", "Together these used 7.2 vCPU-hours."]}}